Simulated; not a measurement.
{"formula": "TaRuSb", "space_group": "F-43m", "property": "infrared spectrum", "method": {"name": "r²SCAN, from the harmonic vibrations at Γ and the Born charges", "program": "dft", "known_error": "In our tests of r²SCAN on 200 measured infrared and Raman lines of 41 crystals, half of the frequencies were within 1.6% and nine in ten within 7%, soft ones worst, but no intensity was compared with a measurement."}, "notes": ["By symmetry, the optical modes are 2T2, seen in both Raman and infrared spectra.", "The values leave out spin–orbit coupling."], "caution": "The crystal's structure or ground state is in some doubt; see the notes after the results.", "structure": {"cell": {"a": 6.154}, "sites": [["Ta", "4a", 0, 0, 0], ["Ru", "4c", 0.25, 0.25, 0.25], ["Sb", "4b", 0.5, 0.5, 0.5]], "relaxed_in": "r²SCAN", "starting_structure": "a calculated one from the Materials Project"}, "values": {"infrared_active_lines": 2, "strongest_line_cm-1": 233, "its_intensity_km_per_mol": 1787, "total_intensity_km_per_mol": 2015, "highest_polar_longitudinal_frequency_cm-1": 292, "lines": [{"frequency_cm-1": 162, "symmetry": "T2", "relative_intensity": 13, "raman_active": true, "kinetic_energy": "Ta 51%, Sb 43%"}, {"frequency_cm-1": 233, "symmetry": "T2", "relative_intensity": 100, "raman_active": true, "kinetic_energy": "Ru 69%, Sb 27%", "motion": "stretches Ru–Sb"}]}, "ground_state": {"method": "r²SCAN", "program": "dft", "energy_above_hull_meV_per_atom": 0, "magnetic_order": "none"}, "notes_on_the_results": {"notes": ["The Born charges, as means over directions and each element's atoms, are 4.76 for Ta, −7.21 for Ru and 2.45 for Sb. A flat surface's strongest phonon polariton, at which the permittivity is −1, lies at 289 cm⁻¹.", "The lines are at their harmonic, transverse frequencies. Stability away from Γ wasn't calculated. Intensities are areas, averaged over directions and for a mole of the formula as it's written. A relative one has the largest as 100. Only the main shares of the kinetic energy are given. A line with no motion named may still stretch bonds.", "The remaining notes are on the crystal's structure and ground state.", "Without spin–orbit coupling, a narrow gap in r²SCAN of a compound of Sb, Te, Hg or Tl can be too wide as well as too narrow."]}, "run_times": {"this_property": ["r²SCAN DFPT Γ-point phonons, permittivity and Born charges with their ground state (3 atoms, 6×6×6 k-mesh, 6×6×6 k-mesh for the field's response in a reduced basis): 56 s on 4 vCPUs (AMD EPYC)."]}}